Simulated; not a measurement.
{"formula": "TiMo4Al", "space_group": "C2/m", "property": "electric field gradients and quadrupole couplings", "method": {"name": "r²SCAN", "program": "dft", "known_error": "In our tests on 74 crystals, 83 quadrupole couplings of various elements lay typically 10% from the measured ones, and within 25% four times in five, though small ones can be far off."}, "notes": ["The gradients are for atoms at rest. Vzz is the tensor's principal value of largest size. A coupling is the size of eQVzz/h, for the isotope's tabulated quadrupole moment Q (Stone, IAEA, INDC(NDS)-0833, 2021). A site's number counts its element's sites in the structure's order."], "caution": "Some of these results are doubtful; see the notes after them.", "structure": {"cell": {"a": 9.825, "b": 3.169, "c": 6.311, "beta": 107.79}, "sites": [["Ti", "2a", 0, 0, 0], ["Mo", "4i", 0.3185, 0, 0.6646], ["Mo", "4i", 0.3315, 0, 0.1647], ["Al", "2c", 0, 0, 0.5]], "relaxed_in": "r²SCAN", "starting_structure": "a calculated one from the Alexandria database"}, "values": {"sites": {"Ti": {"Vzz_1e21_V_per_m2": 1.26, "asymmetry": 0.15, "isotope": "49Ti", "quadrupole_coupling_size_MHz": 7.51, "highest_NQR_line_MHz": 1.61}, "Mo1": {"Vzz_1e21_V_per_m2": -1.59, "asymmetry": 0.59, "isotope": "95Mo", "quadrupole_coupling_size_MHz": 0.845, "highest_NQR_line_MHz": 0.239}, "Mo2": {"Vzz_1e21_V_per_m2": 1.9, "asymmetry": 0.69, "isotope": "95Mo", "quadrupole_coupling_size_MHz": 1.01, "highest_NQR_line_MHz": 0.282}, "Al": {"Vzz_1e21_V_per_m2": -0.96, "asymmetry": 0.75, "Vzz_axis": "at 37° to its shortest bond (to Mo)", "isotope": "27Al", "quadrupole_coupling_size_MHz": 3.39, "highest_NQR_line_MHz": 0.934}}}, "ground_state": {"method": "r²SCAN", "program": "dft", "energy_above_hull_meV_per_atom": 89, "magnetic_order": "none"}, "notes_on_the_results": {"notes": ["By Löwdin's projections, Al's p orbital along the axis of Vzz holds 0.85 electrons, and the two across it 0.79 each on average. These counts move charge from anions to cations, so they compare only between sites with like neighbours, and to about 0.03 electron. In our tests an imbalance of under 0.2 electron followed the gradient poorly.", "At Ti, Mo1 and Mo2, a coarser mesh of k-points may change the gradient by up to a quarter, or by 0.04 × 10²¹ V/m² where it is small."]}, "run_times": {"this_property": ["r²SCAN single point with electric field gradients, 2 runs (6 atoms): 7 s (2,160 k-points) and 10 s (4,500 k-points) on 16 vCPUs (AMD EPYC).", "r²SCAN single point (6 atoms, 972 k-points): 15 s on 4 vCPUs (AMD EPYC).", "Together these used 5.5 vCPU-minutes."]}}